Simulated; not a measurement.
{"formula": "Fe10OF19", "space_group": "Amm2", "property": "magnetic ground state among collinear orders", "method": {"name": "r²SCAN+U (U = 2.5 eV on Fe)", "program": "dft", "known_error": "On oxides and halides with a U in our tests, it told rightly whether a magnet has a net moment or is an antiferromagnet in 158 of 184, missed measured ordered moments by 0.3 μB on average, and gave an order to 10 of 11 that really have none. Its competing phases and elements may have used any of our builds. Put on one zero, their energies agreed within 0.13 meV per atom in nine of ten, but about one magnetic run in fifty ended in another state."}, "notes": ["The moments are spins alone, and a site's is that within a sphere whose radius is about 0.4 of its atom's shortest bond.", "A label such as Fe1 counts that element's sites, in the structure's order.", "In our tests on five chlorides and bromides, the gap in r²SCAN with a U was up to 1.5 eV too narrow. We have tested no fluoride, whose gap may be several eV too narrow."], "caution": "Some of these results are doubtful; see the notes after them.", "structure": {"cell": {"a": 16.276, "b": 6.745, "c": 6.63}, "sites": [["Fe", "2a", 0, 0, 0], ["Fe", "2b", 0.5, 0, 0.4616], ["Fe", "4c", 0.0925, 0, 0.4602], ["Fe", "4c", 0.1975, 0, 0.9608], ["Fe", "4c", 0.2969, 0, 0.4611], ["Fe", "4c", 0.3991, 0, 0.9615], ["O", "2a", 0, 0, 0.2744], ["F", "2a", 0, 0, 0.6937], ["F", "4c", 0.1924, 0, 0.6577], ["F", "4c", 0.1977, 0, 0.2614], ["F", "4c", 0.3988, 0, 0.2618], ["F", "4c", 0.3984, 0, 0.661], ["F", "4e", 0.5, 0.2014, 0.9614], ["F", "8f", 0.0947, 0.19, 0.9718], ["F", "8f", 0.298, 0.2012, 0.96]], "relaxed_in": "r²SCAN+U (U = 2.5 eV on Fe)", "starting_structure": "a calculated one from the Materials Project"}, "values": {"magnetic_order": "ferrimagnetic", "kind_of_order_is_decided_in_this_method": true, "net_moment_μB_per_formula_unit": 1.0, "magnetisation_T": 0.032, "site_moments_μB": {"Fe1": 3.85, "Fe2": -3.46, "Fe3": -3.35, "Fe4": 3.45, "Fe5": -3.46, "Fe6": 3.44, "O": 0.12, "F7": 0.06}, "list_of_orders": [{"order": "the ground state's order (spins opposed in none of the Fe3–Fe3 pairs at 3.04 Å, none of the Fe1–Fe4 pairs at 3.24 Å, none of the Fe4–Fe6 pairs at 3.29 Å, all of the Fe1–Fe3 pairs at 3.44 Å, all of the Fe3–Fe4 pairs at 3.74 Å and all of the Fe1–Fe3 pairs at 3.87 Å)", "energy_meV_per_magnetic_atom": -43}, {"order": "spins opposed in none of the Fe3–Fe3 pairs at 3.04 Å, all of the Fe1–Fe4 pairs at 3.24 Å, none of the Fe4–Fe6 pairs at 3.29 Å, all of the Fe1–Fe3 pairs at 3.44 Å, none of the Fe3–Fe4 pairs at 3.74 Å and all of the Fe1–Fe3 pairs at 3.87 Å", "energy_meV_per_magnetic_atom": -40}, {"order": "spins opposed in none of the Fe3–Fe3 pairs at 3.04 Å, half of the Fe1–Fe4 pairs at 3.24 Å, half of the Fe4–Fe6 pairs at 3.29 Å, all of the Fe1–Fe3 pairs at 3.44 Å, half of the Fe3–Fe4 pairs at 3.74 Å and all of the Fe1–Fe3 pairs at 3.87 Å", "energy_meV_per_magnetic_atom": -40}, {"order": "spins opposed in all of the Fe3–Fe3 pairs at 3.04 Å, half of the Fe1–Fe4 pairs at 3.24 Å, half of the Fe4–Fe6 pairs at 3.29 Å, half of the Fe1–Fe3 pairs at 3.44 Å, all of the Fe3–Fe4 pairs at 3.74 Å and half of the Fe1–Fe3 pairs at 3.87 Å", "energy_meV_per_magnetic_atom": -29}, {"order": "parallel spins", "energy_meV_per_magnetic_atom": 0}]}, "ground_state": {"method": "r²SCAN+U", "program": "dft", "energy_above_hull_meV_per_atom": 14}, "notes_on_the_results": {"notes": ["By their coarse meshes of k-points, the list's energies can be several meV off.", "Spins are parallel out to 3.33 Å, and opposed in all of the Fe1–Fe3 pairs at 3.40 Å and in all of the Fe4–Fe5 pairs at 3.69 Å.", "This is the lowest state found from 90 collinear starts. The list's distances and energies, per Fe, are from rougher runs with fewer k-points, on the structure relaxed from parallel spins. With the two compared states relaxed and with the full k-points, this state lies 44 meV per Fe below parallel spins. The list leaves out further states, from −39 up.", "The electrons with a U may settle in several states, and this is the lowest that a search found in this cell."]}}